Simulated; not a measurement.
{"formula": "ScF3", "space_group": "Pm-3m", "property": "elastic stiffness", "method": {"name": "r²SCAN, from the stresses under strains of about 1% with the atoms relaxed, at 0 K", "program": "dft", "known_error": "In our tests of r²SCAN on semiconductors and insulators without moments, the bulk modulus was typically 6% from the measured one (167 crystals), and the shear modulus 4%, mostly too high (57)."}, "notes": ["The constants are the independent ones, in Voigt's notation.", "The first three moduli are a polycrystal's, as Hill's means of Reuss's and Voigt's bounds, and they give the sound speeds and the Debye temperature. The hydrostatic bulk modulus is a single crystal's, in the limit of zero pressure. The minimum conductivity is Cahill's estimate of what vibrations alone would carry in the same solid fully disordered, at high temperature, and isn't the crystal's.", "An elastically stable crystal can still have unstable vibrations.", "The remaining notes are on the crystal's structure and ground state.", "The gap of a halide in r²SCAN is typically 25 to 35% too narrow, by our tests."], "caution": "Some of these results are doubtful; see the notes after them.", "values": {"bulk_modulus_GPa": 98.7, "shear_modulus_GPa": 43.9, "young_modulus_GPa": 115, "poisson_ratio": 0.31, "elastically_stable": true, "elastic_constants_GPa": {"C11": 258, "C12": 18.9, "C44": 18.9}, "density_g_per_cm3": 2.59, "hydrostatic_bulk_modulus_GPa": 98.7, "bulk_modulus_bounds_GPa": [98.7, 98.7], "shear_modulus_bounds_GPa": [28.5, 59.2], "universal_anisotropy_index": 5.4, "bulk_over_shear_modulus": 2.25, "young_moduli_along_x_y_z_GPa": [256, 256, 256], "linear_compressibilities_along_x_y_z_per_TPa": [3.38, 3.38, 3.38], "longitudinal_sound_speed_km_per_s": 7.8, "transverse_sound_speed_km_per_s": 4.12, "mean_sound_speed_km_per_s": 4.6, "debye_temperature_K": 540, "minimum_lattice_thermal_conductivity_W_per_m_K": 1.4}, "measured": ["The measured bulk modulus is 61 ± 3 GPa, at about 298 K, by high-pressure x-ray diffraction, on a powder (Baxter, thesis, 2020).", "The measured hardness is 2.58 GPa, a Vickers hardness, under 0.3 N, at room temperature, by microindentation, on a single crystal (Karimov et al., Crystals, 2019).", "A bulk modulus that is fitted to volumes under pressure depends on how fast the fit lets it rise with pressure, and can be off by several per cent. At room temperature it also tends to lie below its value at 0 K.", "A hardness depends on the load, and on the sample's defects and grain size.", "Measured: bulk modulus 61 GPa (290 K, neutron powder diffraction).", "Measured: bulk modulus 60 GPa (powder, high-pressure diffraction in silicone oil).", "Measured: density 2.5 g/cm³."], "structure": {"cell": {"a": 4.03}, "sites": [["Sc", "1a", 0, 0, 0], ["F", "3d", 0.5, 0, 0]], "relaxed_in": "r²SCAN", "starting_structure": "a measured one from the Crystallography Open Database"}, "ground_state": {"method": "r²SCAN", "program": "dft", "energy_above_hull_meV_per_atom": 0, "magnetic_order": "none"}, "notes_on_the_results": {"notes": ["The crystal is so anisotropic that its polycrystal's shear modulus, and what follows from that, is only a rough guide."]}, "run_times": {"this_property": ["r²SCAN relaxation in a fixed cell for the elastic constants, 2 runs (4 atoms, 7×7×7 k-mesh, 1 step): 4 s each on 4 vCPUs (AMD EPYC)."]}}